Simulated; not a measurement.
{"formula": "YNb2O5N", "space_group": "P1", "property": "relaxed structure and formation energy", "method": {"name": "r²SCAN", "program": "dft", "known_error": "On oxides and halides in our tests, it missed measured formation enthalpies by 0.07 eV per atom and volumes by 1% on average. Its competing phases and elements may have used any of our builds. Put on one zero, their energies agreed within 0.13 meV per atom in nine of ten, but about one magnetic run in fifty ended in another state."}, "notes": ["A learned potential took the relaxation's first steps, and DFT finished it. No distortion of lower symmetry was looked for, except any that an order of spins or orbitals brings, so the crystal may be unstable against one.", "The hull is built from a list of measured and predicted phases of these elements, in the same method. Most of those were relaxed by a learned potential and then loosely by DFT, which in a few left the potential's cell as it was.", "In our tests the cohesive energies of 22 transition metals missed by 0.4 eV per atom on average, and a compound carries its elements' errors in proportion.", "A label such as Y1 counts that element's sites, in the structure's order.", "The formation energy is relative to hcp Y (ferromagnetic in r²SCAN, unlike the real metal; the moments lower that metal by about 40 meV per Y atom), bcc Nb, O₂ molecules and N₂ molecules.", "The gap in r²SCAN is typically 20 to 30% too narrow, by our tests."], "structure": {"cell": {"a": 5.251, "b": 5.645, "c": 14.878, "alpha": 89.76, "beta": 89.96, "gamma": 89.88}, "sites": [["Y", "1a", 0, 0, 0], ["Y", "1a", 0.0018, 0.4835, 0.4996], ["Y", "1a", 0.5002, 0.4682, 0.0007], ["Y", "1a", 0.5061, 0.9551, 0.5001], ["Nb", "1a", 0.0686, 0.0326, 0.6647], ["Nb", "1a", 0.069, 0.5407, 0.831], ["Nb", "1a", 0.4384, 0.4165, 0.3318], ["Nb", "1a", 0.4388, 0.9157, 0.168], ["Nb", "1a", 0.5548, 0.4183, 0.6723], ["Nb", "1a", 0.5683, 0.9252, 0.8393], ["Nb", "1a", 0.9235, 0.5463, 0.1698], ["Nb", "1a", 0.9545, 0.0407, 0.3404], ["O", "1a", 0.1089, 0.8654, 0.24], ["O", "1a", 0.1121, 0.3664, 0.2574], ["O", "1a", 0.1695, 0.3224, 0.9149], ["O", "1a", 0.1711, 0.8091, 0.5842], ["O", "1a", 0.2099, 0.6765, 0.092], ["O", "1a", 0.2777, 0.7935, 0.9097], ["O", "1a", 0.2825, 0.2855, 0.5924], ["O", "1a", 0.3323, 0.6362, 0.4154], ["O", "1a", 0.3327, 0.1445, 0.0861], ["O", "1a", 0.3907, 0.0947, 0.7372], ["O", "1a", 0.6041, 0.1006, 0.2565], ["O", "1a", 0.6695, 0.6303, 0.5847], ["O", "1a", 0.7146, 0.8006, 0.0892], ["O", "1a", 0.7229, 0.2871, 0.4062], ["O", "1a", 0.7857, 0.6752, 0.9081], ["O", "1a", 0.793, 0.1547, 0.591], ["O", "1a", 0.8309, 0.8077, 0.4169], ["O", "1a", 0.8319, 0.3232, 0.0864], ["O", "1a", 0.8858, 0.359, 0.7403], ["O", "1a", 0.8959, 0.8645, 0.758], ["N", "1a", 0.2223, 0.1576, 0.4071], ["N", "1a", 0.3734, 0.5933, 0.7561], ["N", "1a", 0.607, 0.6007, 0.2386], ["N", "1a", 0.6656, 0.153, 0.9131]], "relaxed_in": "r²SCAN", "before_relaxation": {"source": "a calculated one from the Materials Project", "space_group": "P1", "cell": {"a": 5.279, "b": 5.666, "c": 14.975, "alpha": 89.75, "beta": 89.94, "gamma": 89.93}, "sites": [["Y", "1a", 0, 0, 0], ["Y", "1a", 0.0003, 0.4845, 0.4998], ["Y", "1a", 0.4995, 0.4685, 0.0007], ["Y", "1a", 0.5058, 0.9546, 0.5003], ["Nb", "1a", 0.067, 0.0315, 0.6642], ["Nb", "1a", 0.0678, 0.5388, 0.8315], ["Nb", "1a", 0.4381, 0.4185, 0.3321], ["Nb", "1a", 0.4389, 0.9178, 0.1677], ["Nb", "1a", 0.5539, 0.4194, 0.6719], ["Nb", "1a", 0.5678, 0.9265, 0.8395], ["Nb", "1a", 0.9232, 0.5451, 0.1692], ["Nb", "1a", 0.9546, 0.04, 0.3406], ["O", "1a", 0.1089, 0.8637, 0.2395], ["O", "1a", 0.1116, 0.3645, 0.2575], ["O", "1a", 0.1721, 0.3187, 0.9155], ["O", "1a", 0.1723, 0.8062, 0.5834], ["O", "1a", 0.2098, 0.677, 0.0909], ["O", "1a", 0.2768, 0.7931, 0.9104], ["O", "1a", 0.281, 0.2857, 0.5915], ["O", "1a", 0.3285, 0.6394, 0.416], ["O", "1a", 0.3299, 0.1479, 0.0851], ["O", "1a", 0.39, 0.0954, 0.7366], ["O", "1a", 0.6053, 0.1034, 0.2566], ["O", "1a", 0.6713, 0.634, 0.5841], ["O", "1a", 0.7146, 0.8005, 0.088], ["O", "1a", 0.7234, 0.2881, 0.4069], ["O", "1a", 0.7849, 0.6753, 0.909], ["O", "1a", 0.7914, 0.1554, 0.5897], ["O", "1a", 0.8277, 0.8054, 0.4175], ["O", "1a", 0.8288, 0.32, 0.0855], ["O", "1a", 0.8856, 0.356, 0.7397], ["O", "1a", 0.8943, 0.8617, 0.7582], ["N", "1a", 0.2235, 0.1573, 0.4077], ["N", "1a", 0.3721, 0.5948, 0.7562], ["N", "1a", 0.6065, 0.6029, 0.2384], ["N", "1a", 0.6679, 0.1566, 0.9132]]}}, "values": {"formation_energy_eV_per_atom": -2.906, "energy_above_hull_meV_per_atom": 65, "cohesive_energy_eV_per_atom": 6.9, "band_gap_eV": 3.0, "gap_is_direct": true, "least_direct_gap_eV": 3.0, "density_g_per_cm3": 5.55, "volume_Å3_per_atom": 12.25, "magnetic_order": "none", "dimensions_of_bonding": 3, "is_polar": true, "nearest_neighbours_Å": {"Nb–N": 1.77, "Nb–O": 1.82, "Y–O": 2.27}, "neighbours": {"Y1, Y3 and Y4": "7 O at 2.27 to 2.60 Å and 1 N at 2.33 to 2.37 Å", "Y2": "7 O at 2.30 to 2.55 Å and 1 N at 2.57 Å", "Nb1": "6 O (5 at 1.82 to 2.11 and 1 at 2.36 Å) [NbO₆ octahedron, uneven bonds, angles 72 to 106°]", "Nb2 and Nb7": "5 O at 1.83 to 2.31 Å and 1 N at 1.97 to 1.98 Å [NbO₅N octahedron, uneven bonds, angles 70 to 105°]", "Nb3": "4 O at 1.85 to 2.28 Å and 2 N at 1.94 and 2.16 Å [NbO₄N₂ octahedron, uneven bonds, angles 73 to 105°]", "Nb4": "5 O at 1.86 to 2.14 Å and 1 N at 2.24 Å [NbO₅N octahedron, uneven bonds, angles 73 to 105°]", "Nb5 and Nb8": "1 N at 1.85 to 1.86 Å and 5 O at 1.85 to 2.36 Å [NbNO₅ octahedron, uneven bonds, angles 71 to 107°]", "Nb6": "2 N at 1.77 and 2.47 Å and 4 O at 1.99 to 2.13 Å [NbN₂O₄ octahedron, uneven bonds, angles 70 to 105°]", "O1, O2 and O19": "3 Nb (2 at 1.92 to 2.06 and 1 at 2.30 to 2.36 Å, the nearest two 132 to 136° apart)", "O3, O4, O8, O9, O12, O17 and O18": "1 Nb at 1.82 to 1.87 Å and 2 Y at 2.27 to 2.40 Å", "O5, O6, O13 and O15": "2 Nb at 1.97 to 2.16 Å and 2 Y at 2.29 to 2.56 Å", "O7 and O14": "2 Nb at 2.00 to 2.11 Å and 2 Y (1 at 2.30 to 2.31 and 1 at 2.60 Å)", "O10 and O20": "3 Nb at 1.91 to 2.31 Å", "O11": "3 Nb (1 at 1.90, 1 at 2.25 and 1 at 2.28 Å)", "O16": "2 Nb at 1.94 and 2.29 Å and 2 Y at 2.32 and 2.55 Å", "N1": "2 Nb at 1.85 and 2.16 Å and 2 Y at 2.33 and 2.57 Å", "N2": "3 Nb (1 at 1.86, 1 at 1.97 and 1 at 2.47 Å, the nearest two 136° apart)", "N3": "3 Nb (1 at 1.94, 1 at 1.98 and 1 at 2.24 Å, the nearest two 132° apart)", "N4": "1 Nb at 1.77 Å and 2 Y at 2.34 and 2.37 Å"}, "shortest_distances_of_other_pairs_Å": {"Nb–Nb": 3.29, "Y–Nb": 3.32, "Y–Y": 3.72}, "lowest_mixture_of_other_formulas": [{"formula": "YNbO4", "space_group": "C2/c", "share_of_atoms": 0.667, "formation_energy_eV_per_atom": -3.463, "structure_is_from": "the Materials Project"}, {"formula": "NbON", "space_group": "P2_1/c", "share_of_atoms": 0.333, "formation_energy_eV_per_atom": -1.989, "structure_is_from": "the Materials Project"}], "energy_above_that_mixture_meV_per_atom": 65}, "notes_on_the_results": {"notes": ["Through its 7 O and 1 N, each Y shares edges with 4 Y and 4 Nb, and corners with 4 Nb. Through its 4 to 6 O and 0 to 2 N, each Nb shares edges with 2 Y and 2 Nb, and corners with 2 Y and 4 Nb (Nb–O/N–Nb 122 to 136°).", "Another structure of this formula, one from the Materials Project in space group P1 too but with its atoms arranged differently, lies 7 meV per atom below the crystal. That structure has a formation energy of −2.913 eV per atom and 12.3 Å³ per atom, and is listed with 36 atoms in its primitive cell. On its own mesh of k-points, that structure's gap is 2.8 eV in r²SCAN.", "No moments survive from a start with parallel spins.", "The band gap is direct, at the zone-boundary point k = (0, 0, 0.5). Here k is in the reciprocal axes of the conventional cell."]}, "run_times": {"relaxation_and_ground_state": ["The learned potential PET-MAD, first guess at the structure, which DFT may not use (36 atoms): 26 s on 4 vCPUs (AMD EPYC).", "r²SCAN single point, 2 runs (36 atoms): 19 s (24 k-points, spin-polarised) and 32 s (100 k-points) on 16 vCPUs (AMD EPYC).", "r²SCAN relaxation (36 atoms, 24 k-points, 7 steps): 17 s on 16 vCPUs (AMD EPYC).", "r²SCAN single point with band energies, 2 runs (36 atoms, 24 k-points): 20 s (bands at 22 k-points) and 29 s (bands at 82 k-points) on 16 vCPUs (AMD EPYC).", "Together these used 33 vCPU-minutes."]}}